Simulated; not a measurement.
{"formula": "K3US4", "space_group": "P2/c", "property": "relaxed structure and formation energy", "method": {"name": "r²SCAN+rVV10", "program": "dft", "known_error": "On compounds of Pa to Cm in our tests, with or without rVV10, it missed over 50 measured formation enthalpies by 0.07 to 0.08 eV per atom and 147 volumes by 2.2% on average. Its competing phases and elements may have used any of our builds. Put on one zero, their energies agreed within 0.13 meV per atom in nine of ten, but about one magnetic run in fifty ended in another state."}, "notes": ["A learned potential took the relaxation's first steps, and DFT finished it. No distortion of lower symmetry was looked for, except any that an order of spins or orbitals brings, so the crystal may be unstable against one.", "The values with spin–orbit coupling rest on a further run, with no atom moved and the spins started along c. All the others leave it out. With Pa to Cm we haven't tested the coupling's effect on the formation energy against measurement, and it can differ much between functionals and between programs.", "The hull is built from a list of measured and predicted phases of these elements, in the same method. Most of those were relaxed by a learned potential and then loosely by DFT, which in a few left the potential's cell as it was.", "In our tests the cohesive energies of Th to Cm missed by up to 1 eV per atom.", "A label such as K1 counts that element's sites, in the structure's order.", "The formation energy is relative to bcc K, α-U and orthorhombic S₈.", "Our list of phases has no other structure of this formula, so none was compared.", "A partly filled 5f shell has several states in r²SCAN, and a calculation can end in one that is up to 0.1 eV per atom above the lowest, with another gap and another ranking of the magnetic orders.", "The moments on uranium are the spins alone, without the orbital moment, which opposes the spin and is usually as large or larger. The real moments on uranium, and their order, may be quite different, or they may vanish.", "Uranium has no stable isotope, so this crystal is radioactive.", "With spin–orbit coupling a gap in r²SCAN+rVV10 is usually too narrow, so it needn't be nearer the real one than the gap without.", "r²SCAN+rVV10 can choose the wrong magnetic order, or give one to a crystal that really has none."], "values": {"formation_energy_eV_per_atom": -1.636, "energy_above_hull_meV_per_atom": 0, "cohesive_energy_eV_per_atom": 4.27, "band_gap_eV": 1.27, "gap_is_direct": false, "least_direct_gap_eV": 1.28, "density_g_per_cm3": 3.57, "volume_Å3_per_atom": 28.14, "magnetic_order": "antiferromagnetic", "kind_of_order_is_decided_in_this_method": true, "net_moment_μB_per_formula_unit": 0.0, "formation_energy_with_spin_orbit_eV_per_atom": -1.648, "band_gap_with_spin_orbit_eV": 1.03, "dimensions_of_bonding": 3, "is_polar": false, "nearest_neighbours_Å": {"U–S": 2.55, "K–S": 3.04}, "neighbours": {"K1": "6 S (2 at 3.05, 2 at 3.08 and 2 at 3.40 Å) [KS₆ octahedron, uneven bonds, angles 75 to 107°]", "K2": "6 S (2 at 3.04, 2 at 3.48 and 2 at 3.49 Å, the nearest two 160° apart) [KS₆ octahedron, uneven bonds, angles 70 to 103°]", "K3": "6 S (2 at 3.10, 2 at 3.13 and 2 at 3.14 Å) [KS₆ octahedron, angles 73 to 107°]", "U": "6 S (2 at 2.55, 2 at 2.69 and 2 at 2.71 Å) [US₆ octahedron, angles 79 to 95°]", "S1": "1 U at 2.55 Å and 5 K at 3.04 to 3.49 Å", "S2": "2 U at 2.69 and 2.71 Å (101° apart) and 4 K at 3.08 to 3.48 Å"}, "lowest_mixture_of_other_formulas": [{"formula": "K2US3", "space_group": "C2/m", "share_of_atoms": 0.75, "formation_energy_eV_per_atom": -1.746, "structure_is_by_analogy": true}, {"formula": "K2S2", "space_group": "P-62m", "share_of_atoms": 0.25, "formation_energy_eV_per_atom": -1.119, "structure_is_from": "the Materials Project"}], "energy_above_that_mixture_meV_per_atom": -47}, "structure": {"cell": {"a": 7.674, "b": 8.683, "c": 7.171, "beta": 109.56}, "sites": [["K", "2e", 0, 0.1169, 0.25], ["K", "2e", 0, 0.613, 0.25], ["K", "2f", 0.5, 0.3852, 0.25], ["U", "2f", 0.5, 0.8773, 0.25], ["S", "4g", 0.2801, 0.3269, 0.5425], ["S", "4g", 0.3063, 0.0998, 1.0003]], "relaxed_in": "r²SCAN+rVV10", "before_relaxation": {"source": "a calculated one from the Alexandria database", "space_group": "P2/c", "cell": {"a": 7.791, "b": 8.815, "c": 7.26, "beta": 109.58}, "sites": [["K", "2e", 0, 0.1176, 0.25], ["K", "2e", 0, 0.6192, 0.25], ["K", "2f", 0.5, 0.3849, 0.25], ["U", "2f", 0.5, 0.879, 0.25], ["S", "4g", 0.2819, 0.3235, 0.5467], ["S", "4g", 0.3102, 0.0974, 0.9988]]}}, "notes_on_the_results": {"notes": ["Through its 6 S, U shares edges with 2 U. That count leaves out K.", "The relaxed crystal is itself among the listed phases, one from Alexandria.", "The band gap is indirect, from the zone-boundary point k = (0, 0.5, 0.5) to the zone-boundary point k = (0.5, 0, 0). The least direct gap lies at the zone-boundary point k = (0.5, 0, 0). r²SCAN puts the filled 5f levels of uranium too high and the empty ones too low, so the real gap may be much wider than r²SCAN's. Here k is in the reciprocal axes of the conventional cell."]}, "run_times": {"relaxation_and_ground_state": ["The learned potential PET-OMat, first guess at the structure, which DFT may not use (16 atoms): 8 s on 4 vCPUs (AMD EPYC).", "r²SCAN+rVV10 single point, 15 runs (spin-polarised): from 14 s (16 atoms, 48 k-points, light settings) to 64 s (16 atoms, 128 k-points) on 16 vCPUs (Intel Xeon), summing to 7.7 min.", "r²SCAN+rVV10 single point (16 atoms, 48 k-points, light settings): 18 s on 4 vCPUs (Intel Xeon).", "r²SCAN+rVV10 relaxation (16 atoms, 40 k-points, spin-polarised, 7 steps): 2.3 min on 16 vCPUs (Intel Xeon).", "r²SCAN+rVV10 single point with band energies, 3 runs (16 atoms, spin-polarised): from 24 s (16 k-points, bands at 13 k-points) to 82 s (90 k-points, bands at 71 k-points) on 16 vCPUs (Intel Xeon), summing to 2.8 min.", "r²SCAN+rVV10+SOC single point with band energies, 2 runs (16 atoms, 16 k-points): 42 s (bands at 13 k-points) and 51 s (with a search for the band edges over many further k-points) on 16 vCPUs (Intel Xeon).", "Together these used 3.9 vCPU-hours."]}}